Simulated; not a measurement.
{"formula": "PbAc3Ga5O14", "space_group": "P321", "property": "lattice thermal conductivity", "of": {"temperature_K": 600}, "method": {"name": "the phonons' Boltzmann equation with three-phonon, four-phonon and isotope scattering, and wave-like tunnelling between branches, on forces from r²SCAN", "program": "The DFT code, phono3py 4.13 and FourPhonon 1.3, with our own scripts for the force constants", "known_error": "In our test of r²SCAN near 300 K on 7 crystals with such strongly damped phonons, it was typically a factor of 1.4 from the measured value, and mostly too low."}, "notes": ["The crystal is taken as perfectly ordered, and any mixing of its elements on one kind of site, as in a solid solution, would usually lower the conductivity, and greatly if their masses differ widely.", "The conductivity is a mean over directions, for the perfect lattice as it is at 0 K, whether or not that survives to this temperature.", "The force constants were fitted to the forces in 62 randomly displaced supercells, with Born charges found by perturbation theory with r²SCAN.", "The strongest bonds set the cubic forces' share, which says little of a loosely held atom.", "The carriers' medians are weighted by the heat that each mode carries, and that of the free path needn't be the product of the other two. These medians follow whichever modes still carry the heat, so more scattering can raise them.", "Branches are counted from the lowest at each wavevector.", "The phonons' mesh has 225 wavevectors, and a listed mode's share of the heat is that of all its equivalent wavevectors together. The modes nearest Γ also stand for the longer waves that the mesh misses, so their shares, and those of the lowest frequencies, depend on the mesh. The four-phonon rates are sampled at random, so the lifetime and share of a mode that is scattered mostly that way can be far off.", "Tunnelling between branches is in the conductivity, and is left out of the shares of the heat and of the medians.", "An element's sites are numbered in the order in which the structure lists them.", "Ac is taken as one isotope, and the defects that radioactive decay leaves in a real crystal, which lower its conductivity, are left out.", "Wavevectors q are in the reciprocal axes of the conventional cell.", "The vibrations are calculated without spin–orbit coupling, which can shift them with such heavy atoms.", "The remaining notes are on the crystal's structure and ground state.", "The gap in r²SCAN is typically 20 to 30% too narrow, by our tests."], "caution": "Some of these results are doubtful; see the notes after them.", "structure": {"cell": {"a": 8.468, "c": 5.27}, "sites": [["Pb", "1a", 0, 0, 0], ["Ga", "2d", "1/3", "2/3", 0.4742], ["Ga", "3f", 0.7513, 0, 0.5], ["Ac", "3e", 0.4309, 0, 0], ["O", "2d", "1/3", "2/3", 0.8173], ["O", "6g", 0.0922, 0.2341, 0.7528], ["O", "6g", 0.1531, 0.6938, 0.3146]], "relaxed_in": "r²SCAN", "starting_structure": "a guess, made by putting other elements into another crystal's structure, and relaxing or resizing it with learned potentials"}, "values": {"conductivity_W_per_m_K": 1.0, "conductivity_by_axis_W_per_m_K": {"a": 0.93, "b": 0.93, "c": 1.2}, "isotopically_pure_conductivity_W_per_m_K": 1.0, "conductivity_in_100_nm_grains_W_per_m_K": 0.99, "conductivity_by_axis_within_one_100_nm_grain_W_per_m_K": {"a": 0.92, "b": 0.92, "c": 1.1}, "frequency_below_which_heat_is_carried_in_100_nm_grains_cm-1": {"50%": 54, "90%": 405}, "percent_of_heat_by_the_lowest_three_branches_in_100_nm_grains": 46, "lattice_thermal_diffusivity_mm2_per_s": 0.38, "isochoric_heat_capacity_MJ_per_m3_K": 2.71, "heat_carriers": {"median_free_path_nm": 2.8, "median_speed_km_per_s": 1.9, "median_lifetime_ps": 1.5, "percent_of_heat_capacity_that_carries_half_the_heat": 0.95}, "frequency_below_which_heat_is_carried_cm-1": {"50%": 52, "90%": 390}, "percent_of_heat_by_frequency_cm-1": {"0 to 100": 70, "100 to 200": 11, "200 to 300": 6, "300 to 400": 3, "400 to 500": 3, "500 to 600": 2, "over 600": 4}, "percent_of_heat_by_branch": {"1": 13, "2": 29, "3": 7, "4": 13, "5": 2, "6": 1, "7 to 69": 35}, "modes_that_carry_the_most_heat": [{"branch": 2, "at": "q = (0, 1/5, 1/9)", "equivalent_wavevectors": 6, "frequency_cm-1": 29, "speed_km_per_s": 2.4, "lifetime_ps": 8.8, "percent_of_heat": 6.8}, {"branch": 3, "at": "q = (0, 0, 1/9)", "equivalent_wavevectors": 2, "frequency_cm-1": 39, "speed_km_per_s": 5.3, "lifetime_ps": 3.8, "percent_of_heat": 4.7}, {"branch": 4, "at": "q = (0, 1/5, 1/9)", "equivalent_wavevectors": 6, "frequency_cm-1": 55, "speed_km_per_s": 3.9, "lifetime_ps": 2.1, "percent_of_heat": 4.2}, {"branch": 2, "at": "q = (1/5, 0, 0)", "equivalent_wavevectors": 6, "frequency_cm-1": 22, "speed_km_per_s": 2.4, "lifetime_ps": 4.3, "percent_of_heat": 4.2}, {"branch": 4, "at": "q = (1/5, 0, 0)", "equivalent_wavevectors": 6, "frequency_cm-1": 43, "speed_km_per_s": 4.0, "lifetime_ps": 1.6, "percent_of_heat": 4.1}, {"branch": 2, "at": "q = (0, 0, 1/9)", "equivalent_wavevectors": 2, "frequency_cm-1": 18, "speed_km_per_s": 2.4, "lifetime_ps": 12, "percent_of_heat": 3.0}, {"branch": 2, "at": "q = (1/5, 0, 1/9)", "equivalent_wavevectors": 6, "frequency_cm-1": 29, "speed_km_per_s": 2.3, "lifetime_ps": 4.0, "percent_of_heat": 2.9}, {"branch": 1, "at": "q = (0, 0, 1/9)", "equivalent_wavevectors": 2, "frequency_cm-1": 17, "speed_km_per_s": 2.5, "lifetime_ps": 10, "percent_of_heat": 2.9}], "heat_capacity_weighted_anharmonic_linewidth_percent_of_frequency": 7.6, "cubic_forces_at_classical_thermal_displacements_percent_of_harmonic": 23, "four_phonon_percent_of_heat_carrying_phonons_scattering": 26, "tunnelling_percent_of_conductivity": 62}, "ground_state": {"method": "r²SCAN", "program": "dft", "energy_above_hull_meV_per_atom": 0, "magnetic_order": "none"}, "notes_on_the_results": {"notes": ["The conductivity would be 21% higher without four-phonon scattering, and unchanged in the relaxation-time approximation.", "Our own correction for the longest sound waves, which phono3py's mesh samples poorly, gives 5% of the conductivity.", "The grains' walls are taken to scatter every phonon. The conductivity in grains includes 0.63 W/(m K) of tunnelling, which was calculated again with the walls' scattering added to the modes' widths. The values by axis within one grain include tunnelling.", "Tunnelling isn't calculated again for the mean values without four-phonon scattering and with one isotope of each element, but is held at 0.63 W/(m K).", "By the fitted force constants, the lowest optical mode at Γ is 29 cm⁻¹, with 57% of its kinetic energy on O (50% on O3), 29% on Ac and 11% on Ga; and the lowest mode of the waves that double the cell, at M, is 44 cm⁻¹, with 52% of its kinetic energy on Ac, 20% on Pb, 16% on Ga (11% on Ga2) and 12% on O. Under 40 cm⁻¹ the fit can be off by tens of cm⁻¹, and can hide a weak instability. A mode can be low because its atoms are heavy, so these shares needn't show which atom is held most loosely.", "At 600 K its phonons are strongly damped. Heat then also shifts their frequencies, which is left out, and can change the value by a third or more.", "A separate calculation of its harmonic spectrum, by frozen waves, found no imaginary mode at its own wavevectors."]}, "run_times": {"this_property": ["Drawing of randomly displaced supercells: 2 s on 4 vCPUs (AMD EPYC).", "r²SCAN single point, 66 runs: from 25 s (69 atoms, 4 k-points) to 3.4 min (115 atoms, 2×2×2 k-mesh) on 16 vCPUs (Intel Xeon), summing to 75 min.", "r²SCAN DFPT permittivity and Born charges with their ground state (23 atoms, 36 k-points, 6×6×6 k-mesh for the field's response in a reduced basis): 14 min on 16 vCPUs (Intel Xeon).", "phono3py and FourPhonon, phonon Boltzmann transport with three-phonon scattering and randomly sampled four-phonon processes, after a fit of force constants to given forces (23 atoms, 225 three-phonon q-points): 2.6 min on 16 vCPUs (Intel Xeon).", "Together these used 24 vCPU-hours."]}}